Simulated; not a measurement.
{"formula": "LaYO2Br2", "space_group": "P4mm", "property": "electric field gradients and quadrupole couplings", "method": {"name": "r²SCAN+rVV10", "program": "dft", "known_error": "In our tests on 74 crystals, 83 quadrupole couplings of various elements lay typically 10% from the measured ones, and within 25% four times in five, though small ones can be far off."}, "notes": ["The gradients are for atoms at rest. Vzz is the tensor's principal value of largest size. A coupling is the size of eQVzz/h, for the isotope's tabulated quadrupole moment Q (Stone, IAEA, INDC(NDS)-0833, 2021). A site's number counts its element's sites in the structure's order.", "The remaining notes are on the crystal's structure and ground state.", "The gap in r²SCAN+rVV10 is typically 20 to 30% too narrow, by our tests."], "values": {"sites": {"La": {"Vzz_1e21_V_per_m2": 6.89, "asymmetry": 0.0, "isotope": "139La", "quadrupole_coupling_size_MHz": 34.3, "highest_NQR_line_MHz": 7.35}, "Y": {"Vzz_1e21_V_per_m2": 10.1, "asymmetry": 0.0}, "O": {"Vzz_1e21_V_per_m2": -1.36, "asymmetry": 0.3, "isotope": "17O", "quadrupole_coupling_size_MHz": 0.84, "highest_NQR_line_MHz": 0.248}, "Br1": {"Vzz_1e21_V_per_m2": -7.28, "asymmetry": 0.0, "Vzz_axis": "along c", "isotope": "79Br", "quadrupole_coupling_size_MHz": 54.3, "highest_NQR_line_MHz": 27.2}, "Br2": {"Vzz_1e21_V_per_m2": -2.97, "asymmetry": 0.0, "Vzz_axis": "along c", "isotope": "79Br", "quadrupole_coupling_size_MHz": 22.1, "highest_NQR_line_MHz": 11.1}}}, "structure": {"cell": {"a": 3.977, "c": 7.861}, "sites": [["La", "1a", 0, 0, 0], ["Y", "1b", 0.5, 0.5, 0.297], ["O", "2c", 0.5, 0, 0.1625], ["Br", "1a", 0, 0, 0.5016], ["Br", "1b", 0.5, 0.5, 0.8022]], "relaxed_in": "r²SCAN+rVV10", "starting_structure": "a calculated one from the Open Quantum Materials Database"}, "ground_state": {"method": "r²SCAN+rVV10", "program": "dft", "energy_above_hull_meV_per_atom": 28, "magnetic_order": "none"}, "notes_on_the_results": {"notes": ["By Löwdin's projections, Br1's p orbital along the axis of Vzz holds 1.85 electrons, and the two across it 1.82 each on average; Br2's p orbital along the axis of Vzz holds 1.82 electrons, and the two across it 1.79 each on average. These counts move charge from anions to cations, so they compare only between sites with like neighbours, and to about 0.03 electron. In our tests an imbalance of under 0.2 electron followed the gradient poorly."]}, "run_times": {"this_property": ["r²SCAN+rVV10 single point with electric field gradients (6 atoms, 294 k-points): 10 s on 4 vCPUs (Intel Xeon).", "r²SCAN+rVV10 single point (6 atoms, 294 k-points): 14 s on 4 vCPUs (Intel Xeon).", "Together these used 96 vCPU-seconds."]}}